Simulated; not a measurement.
{"formula": "BaLaGaO4", "space_group": "P2_1/m", "property": "refractive index and optical absorption", "method": {"name": "r²SCAN by independent particles, moved to HSE06's gap, without excitons, local fields, phonons or spin–orbit coupling", "program": "dft", "known_error": "In our tests on 54 crystals with direct gaps over 1.2 eV, it missed the refractive index measured below the gap by 3% on average, while Abbe numbers were about a quarter too high, and absorption near the edge was often only half the measured."}, "notes": ["r²SCAN misplaces the f levels of La, so the transitions from or to them are unreliable.", "The remaining notes are on the crystal's structure and ground state.", "The gap in r²SCAN is typically 20 to 30% too narrow, by our tests."], "values": {"refractive_index_at_long_wavelengths": 1.87, "electronic_permittivity": 3.51, "refractive_index_at_589_nm": 1.91, "refractive_index_at_589_nm_by_polarisation": {"along b": 1.87, "at 47° from a": 1.91, "at 29° from c": 1.94}, "birefringence_at_long_wavelengths": 0.073, "birefringence_at_589_nm": 0.076, "abbe_number": 40, "onset_of_direct_absorption_at_1_per_μm_eV": 5.24, "onset_above_band_gap_eV": 0.05, "onset_of_direct_absorption_at_10_per_μm_eV": 6.09, "direct_absorption_at_589_nm_per_μm": 0, "efficiency_of_an_ideal_solar_cell_0.5_μm_thick_by_direct_absorption_percent": 0.0}, "structure": {"cell": {"a": 5.876, "b": 5.872, "c": 7.283, "beta": 108.27}, "sites": [["Ba", "2e", 0.2078, 0.25, 0.4284], ["La", "2e", 0.2924, 0.25, 0.957], ["Ga", "2e", 0.7472, 0.25, 0.8164], ["O", "2e", 0.9427, 0.25, 0.6624], ["O", "2e", 0.9457, 0.25, 0.0698], ["O", "4f", 0.4682, 0.5115, 0.2178]], "relaxed_in": "r²SCAN", "starting_structure": "a calculated one from the Alexandria database"}, "ground_state": {"method": "r²SCAN", "program": "dft", "energy_above_hull_meV_per_atom": 96, "magnetic_order": "none"}, "notes_on_the_results": {"notes": ["Every transition is moved up by 0.95 eV, which makes the least direct gap 5.19 eV, as in HSE06. That is also its band gap.", "The transition across r²SCAN's least direct gap, at Γ, is allowed: its Kane energy 2|p|²/m is 1.20 eV, as a mean over polarisations.", "Some polarisation reaches 1 per μm at 5.19 eV, and at 5.64 eV all of them do, a spread of 0.45 eV. The first polarisation lies along b and the last at 37° from a, 90° apart.", "Up to 12 eV, the mean ε₂, smoothed by 0.1 eV, has a peak of 5.0 at 9.2 eV.", "The onsets share the error of HSE06's gap. In our tests on crystals other than halides to which it gave 4 to 6 eV, HSE06 missed 14 measured band gaps by 0.4 eV on average, nearly always too narrow, and 28 edges of absorption by as much, either way.", "The remaining notes are on the crystal's structure and ground state.", "The crystal lies 96 meV per atom above another structure of this formula, a measured one (COD 2002565) in space group P2_12_12_1."]}, "run_times": {"this_property": ["HSE06 single point with band energies (14 atoms, 24 k-points, bands at 5 k-points): 13 s on 16 vCPUs (AMD EPYC).", "r²SCAN single point with independent-particle optics (14 atoms, 72 k-points, 36-point k-mesh for the optics, 141 bands, k·p interpolation between the k-points): 59 s on 4 vCPUs (AMD EPYC).", "r²SCAN single point with independent-particle optics (14 atoms, 72 k-points, 1 k-point for the optics, 61 empty bands): 22 s on 4 vCPUs (AMD EPYC).", "Together these used 8.9 vCPU-minutes."]}}